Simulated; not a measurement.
{"formula": "Zr5Zn4Si4", "space_group": "I4/m", "property": "optical response and colour of a metal", "method": {"name": "r²SCAN", "program": "dft", "known_error": "In our tests on 21 metals, its reflectance near 633 nm missed the measured one by 4 percentage points in the median, but by 19 to 28 in copper, TiN and AuAl₂, and in an earlier test by 38 in VN."}, "notes": ["The spectrum is that of independent particles, without local fields or spin–orbit coupling. The free electrons' damping isn't calculated, but taken as 0.1 eV. The transitions between bands are smeared by 0.1 eV, and their lifetimes, which would smooth peaks and dips, are left out.", "A reflectance is a flat surface's at normal incidence, and the colour is that of its mirror reflection in daylight. They and ε are means over polarisations. The film is free-standing and has that mean ε, and the sunlight is AM1.5G. The sphere is far smaller than the wavelength, and a value for a range is a mean over photon energy. The dip is the lowest clear local minimum from 390 to 750 nm, and its place is only rough.", "The lowest plasmon is taken as the first energy at which ε₁ rises through zero with an ε₂ under 2, or under 5 if that zero is sharp. The strongest peak of energy loss can lie far higher. Over 8 eV ε₁ often grazes zero, so the plasmon can be many eV wide, and another zero could have counted. Its energy hasn't been tested against measurement."], "values": {"unscreened_plasma_energy_of_free_electrons_eV": 2.71, "least_unscreened_plasma_energy_over_polarisations_eV": 2.53, "polarisation_of_plasmon_and_onset": "along c", "lowest_plasmon_eV": 17.04, "interband_onset_eV": null, "reflectance_percent": {"450 nm": 52, "550 nm": 49, "633 nm": 50, "650 nm": 50}, "permittivity_at_633_nm": {"ε1": 5.9, "ε2": 20}, "dip_in_reflectance": {"wavelength_nm": 570, "reflectance_percent": 48}, "interband_ε2": {"0.5 eV": 60, "0.75 eV": 42, "1 eV": 31, "1.25 eV": 28, "1.5 eV": 24, "2 eV": 19, "3 eV": 18, "5 eV": 13}, "colour_CIELAB": {"L*": 75, "a*": 1, "b*": -3, "C*": 3}, "sunlight_absorbed_by_an_opaque_piece_percent": 46, "daylight_through_a_10_nm_film_percent": 23, "width_of_hyperbolic_range_eV": 0.0, "absorption_of_a_small_sphere_in_water_um2_per_um3": {"400 to 700 nm": 11, "700 to 1350 nm": 5.1}, "mean_interband_ε2_from_800_to_2500_nm": 35}, "structure": {"cell": {"a": 10.776, "c": 3.799}, "sites": [["Zr", "2a", 0, 0, 0], ["Zr", "8h", 0.2988, 0.3708, 0], ["Zn", "8h", 0.1042, 0.5855, 0], ["Si", "8h", 0.0595, 0.2452, 0]], "relaxed_in": "r²SCAN", "starting_structure": "a calculated one from the Alexandria database"}, "ground_state": {"method": "r²SCAN", "program": "dft", "energy_above_hull_meV_per_atom": 82, "magnetic_order": "none"}, "notes_on_the_results": {"notes": ["The free electrons' plasma energy is 2.71 eV (2.5 across c and 3.1 along c). The plasmon is given for light polarised along c, where the crystal conducts best. That polarisation's ε₁ first rises through zero at 0.69 eV, but with an ε₂ of 35 that is too damped to count as a plasmon. The lowest zero that is sharp, or has little loss, is the plasmon at 17.04 eV.", "For light polarised along c, the ε₂ of the transitions between bands is already over 1 at 0.3 eV, the lowest energy that is looked at, so no onset is given. A clear window, in which it stays under 1 just above the plasmon, is looked for only where the plasmon lies under 5 eV.", "The absorption of a small sphere of it in water has no strong, clear peak between 0.5 and 5 eV, but rises to 42 μm² per μm³ by 5 eV. The sphere's plasmon needs ε₁ near −3.5 and a small ε₂.", "From 3.98 eV to 4.56 eV, ε₁ is negative for one polarisation and positive for another, and that is the widest of several such stretches. But to count as hyperbolic it has to be larger in size than ε₂ in both, and no such range is 0.05 eV wide. Within that stretch it comes nearest at 4.49 eV, where ε is −0.81 + 14i across c and 0.85 + 15i along c."]}, "run_times": {"this_property": ["r²SCAN single point with independent-particle optics (13 atoms, 324 k-points, 162-point k-mesh for the optics, 154 bands, k·p interpolation between the k-points): 88 s on 4 vCPUs (AMD EPYC)."]}}